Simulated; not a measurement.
{"formula": "C12H8O14Sr2", "space_group": "P-1", "property": "Seebeck coefficient against doping and temperature", "of": {"carriers": "electrons"}, "method": {"name": "Boltzmann equation at a constant relaxation time, on HSE06's bands with spin–orbit coupling, as our own script fitted them to its levels and r²SCAN's", "program": "The DFT code and BoltzTraP2 26.3.1", "known_error": "In our only tests with gaps over 1 eV in r²SCAN, on three oxides and TiCoSb, whose gaps reach 2.2 eV, it fell short of all 14 measured coefficients, typically by a third."}, "notes": ["BoltzTraP2 interpolated the bands from 240 k-points that symmetry leaves distinct, and misses further points near the edges by about 1 meV.", "Each mass is that of one parabolic band with as many electrons and the same conductivity or Seebeck coefficient.", "While one sign of carrier conducts, the coefficient depends on how the relaxation time changes with energy, and not on its length. The second set of values has scattering in proportion to the density of states, which in doped crystals missed measurements by more, nearly always falling short, and sometimes had the wrong sign.", "The highest power factor is sought among the dopings of 10¹⁷ to 10²¹ per cm³ that give the coefficient the carriers' own sign, and leave the Fermi level within 0.5 eV of the gap.", "Doping only moves the Fermi level in the static crystal's bands, which is crude at 10²¹ per cm³. Phonon drag and polarons are left out, and whether the crystal can be so doped or so heated isn't calculated.", "The remaining notes are on the crystal's structure and ground state.", "The gap in r²SCAN+rVV10 is typically 20 to 30% too narrow, by our tests."], "caution": "Some of these results are doubtful; see the notes after them.", "values": {"net_doping_per_cm3": [1e+18, 1e+19, 1e+20, 1e+21], "seebeck_coefficient_microvolt_per_K": {"300 K": [-714, -515, -316, -110], "600 K": [-730, -532, -332, -119], "900 K": [-734, -535, -335, -121]}, "seebeck_coefficient_with_scattering_by_density_of_states_microvolt_per_K": {"300 K": [-690, -492, -295, -101], "600 K": [-723, -525, -325, -115], "900 K": [-730, -532, -332, -119]}, "seebeck_coefficient_by_axis_microvolt_per_K": {"best conducting": {"300 K": [-718, -519, -320, -112], "600 K": [-732, -534, -334, -120], "900 K": [-735, -536, -336, -122]}, "second": {"300 K": [-692, -494, -295, -88], "600 K": [-720, -522, -322, -111], "900 K": [-728, -530, -330, -117]}, "third": {"300 K": [-669, -470, -271, -63], "600 K": [-702, -503, -304, -91], "900 K": [-714, -516, -316, -102]}}, "conductivity_over_relaxation_time_1e18_per_ohm_m_s": {"300 K": [0.0041, 0.041, 0.4, 3.4], "600 K": [0.0025, 0.025, 0.25, 2.1], "900 K": [0.0018, 0.018, 0.17, 1.4]}, "conductivity_over_relaxation_time_by_axis_1e18_per_ohm_m_s": {"best conducting": {"300 K": [0.011, 0.11, 1.1, 9.2], "600 K": [0.0069, 0.069, 0.68, 5.7], "900 K": [0.0049, 0.049, 0.48, 4.0]}, "second": {"300 K": [0.0007, 0.007, 0.068, 0.5], "600 K": [0.00038, 0.0038, 0.037, 0.29], "900 K": [0.00026, 0.0026, 0.025, 0.2]}, "third": {"300 K": [0.00062, 0.0062, 0.059, 0.37], "600 K": [0.00029, 0.0029, 0.028, 0.2], "900 K": [0.00018, 0.0018, 0.017, 0.13]}}, "fermi_level_above_the_conduction_band_bottom_eV": {"300 K": [-0.17, -0.11, -0.05, 0.03], "600 K": [-0.38, -0.26, -0.14, 0.0], "900 K": [-0.59, -0.41, -0.23, -0.04]}, "conductivity_mass_in_electron_masses": {"300 K": [6.9, 6.9, 7.0, 8.4], "600 K": [11, 11, 11, 14], "900 K": [16, 16, 16, 20]}, "seebeck_mass_in_electron_masses": {"300 K": [5.5, 5.5, 5.4, 4.0], "600 K": [3.1, 3.1, 3.1, 2.2], "900 K": [2.1, 2.1, 2.1, 1.5]}, "highest_power_factor_over_relaxation_time_1e10_W_per_m_K2_s": {"300 K": 5.7, "600 K": 4.1, "900 K": 2.9}, "doping_at_that_power_factor_per_cm3": {"300 K": 4e+20, "600 K": 4e+20, "900 K": 4e+20}, "seebeck_coefficient_at_that_power_factor_microvolt_per_K": {"300 K": -195, "600 K": -205, "900 K": -204}, "gap_of_these_bands_eV": 3.89}, "structure": {"cell": {"a": 7.002, "b": 7.718, "c": 7.965, "alpha": 99.12, "beta": 107.92, "gamma": 103.03}, "sites": [["Sr", "2i", 0.1628, 0.3507, 0.3682], ["H", "2i", 0.1208, 0.9075, 0.3912], ["H", "2i", 0.158, 0.6646, 0.1381], ["H", "2i", 0.385, 0.6879, 0.2752], ["H", "2i", 0.4414, 0.2899, 0.9362], ["C", "2i", 0.027, 0.9333, 0.0616], ["C", "2i", 0.291, 0.0291, 0.6392], ["C", "2i", 0.3515, 0.6638, 0.7122], ["C", "2i", 0.3948, 0.0065, 0.8232], ["C", "2i", 0.4246, 0.8401, 0.857], ["C", "2i", 0.4693, 0.1636, 0.9659], ["O", "2i", 0.0195, 0.7768, 0.9857], ["O", "2i", 0.0745, -0.0023, 0.2303], ["O", "2i", 0.1715, 0.5582, 0.6776], ["O", "2i", 0.1631, 0.8791, 0.5174], ["O", "2i", 0.2401, 0.6125, 0.2293], ["O", "2i", 0.3261, 0.1811, 0.6063], ["O", "2i", 0.4767, 0.629, 0.638]], "relaxed_in": "r²SCAN+rVV10", "starting_structure": "a measured one from the Crystallography Open Database"}, "ground_state": {"method": "r²SCAN+rVV10", "program": "dft", "energy_above_hull_meV_per_atom": 104, "magnetic_order": "none"}, "notes_on_the_results": {"notes": ["The electrons are so heavy that they may hop rather than move in bands, which the calculation assumes.", "The bands are r²SCAN's, corrected by a fit to HSE06's own levels at 52 k-points. Near the edges the fit misses a point that is left out of it by about 18 meV, on average.", "The bands have a gap of 3.89 eV, against a gap of 2.90 eV in r²SCAN with spin–orbit coupling.", "Within 0.3 eV of their bottom, the conduction bands have minima at the zone-boundary point k = (0.5, 0, 0) (one valley). Here k is in the reciprocal axes of the conventional cell. Near the valence band's top the fit misses one of HSE06's own levels by 95 meV. Valleys with a barrier of under 15 meV between them count as one.", "The values without an axis are for grains of all orientations side by side. In so low a symmetry the axes are the conductivity's principal ones, which are found anew at each doping and temperature. It can conduct under 5% as well along the third as it does at best, so the coefficient there is of little use."]}, "run_times": {"this_property": ["r²SCAN single point, 2 runs (36 atoms): 9 s (36 k-points) and 15 s (96 k-points) on 16 vCPUs (AMD EPYC).", "r²SCAN single point with band energies, 2 runs (36 atoms, 36 k-points): 11 s (bands at 14 k-points) and 24 s (bands at 115 k-points) on 16 vCPUs (AMD EPYC).", "r²SCAN+SOC single point with band energies, 5 runs (36 atoms, 36 k-points): from 41 s (bands at 10 k-points) to 2.3 min (bands at 83 k-points) on 16 vCPUs (Intel Xeon), summing to 6.7 min.", "Gaussian-process model of a hybrid's correction to the bands, 4 runs: 2 to 3 s each on 4 vCPUs (AMD EPYC), summing to 10 s.", "HSE06+SOC single point with band energies, 6 runs (36 atoms, 18 k-points, light settings): from 1.8 min (bands at 6 k-points) to 2.3 min (bands at 9 k-points) on 32 vCPUs (Intel Xeon), summing to 12 min.", "BoltzTraP2, band interpolation and Boltzmann transport (36 atoms, 9 bands, 240 irreducible k-points): 5 s on 4 vCPUs (AMD EPYC).", "BoltzTraP2, band interpolation and search for valleys (36 atoms, 9 bands, 240 irreducible k-points): 3 s on 4 vCPUs (AMD EPYC).", "Together these used 8.6 vCPU-hours."]}}